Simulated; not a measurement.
{"material": "amorphous Ge₃₀Te₄₀Se₃₀", "family": "infrared chalcogenide glasses", "design": {"base": "Se", "second": "Te", "second_percent": 40, "third": "Ge", "third_percent": 30, "fourth": null, "fourth_percent": 0}, "nominal_atomic_percent": {"Ge": 30.0, "Se": 30.0, "Te": 40.0}, "method": "One cell of this glass, which learned potentials quenched from the melt and DFT then relaxed. One cell's values scatter about the glass's. The melts were cooled under a load, which was chosen to bring six trial glasses near their measured densities. So fast a quench leaves more disorder than a real glass has, and the composition may really crystallise or unmix. VASP then calculated the cells in r²SCAN+rVV10 at one k-point, without spin. A cell counts as relaxed if no force is over 0.15 eV/Å. A learned potential proposes how the ions follow a strain or a field, and directions in which it slides are pinned. That can leave one cell's modulus a fifth too high. The moduli are Voigt's averages, an upper bound. Neighbours are counted within 0.4 Å of the sum of their covalent radii but not across four-membered rings, and their means are over the atoms. The mean bond length averages each kind of bond's median. The formation energy is from the elements' crystals and molecules, whose runs had their own cutoff and k-meshes, with no correction. The electrons' responses are plain r²SCAN's. The spectrum is of independent electrons on a finer mesh, with the empty bands raised by HSE06's shift. Tauc's line is fitted where α is 100,000 to 400,000 per cm. The index is at 1550 nm, from that spectrum alone. The index leaves out the defects' absorption, below the Tauc gap or under 0.25 eV in r²SCAN. A nearly gapless cell's index can be a fifth from the others'.", "check_against_measurements": {"summary": "Against measurements on chalcogenide films and glasses, this method's mean error, and its root-mean-square error in a change, were: density 3% low and 4% (32 cases, and 1 with no value); Young's modulus 14% low and 20% (32 cases); index 7% high and 11% (18 cases); dielectric constant κ 4% high and 24% (8 cases, and 2 with no value); Tauc gap 22% low and 29% (27 cases). Over amorphous materials of all sorts, they were 1% high and 2% for 50 bond lengths, and 1% high and 13% for 53 coordination numbers. Between like materials the Tauc gap did no better than predicting no change. There were too few cases to judge dielectric constant κ. No formation energy or thermal conductivity was compared.", "properties": {"density": {"bar": "met", "least_change_taken_as_resolved": "10%"}, "Young's modulus": {"bar": "missed, with an error in a change of 20%, against a bar of 13% and 44% for predicting no change", "least_change_taken_as_resolved": "22%"}, "refractive index": {"bar": "missed, with an error in a change of 11%, against a bar of 3.5% and 22% for predicting no change", "least_change_taken_as_resolved": "13%"}, "mean bond length": {"bar": "missed, with an error in a change of 2.7% among films, against a bar of 2% and 22% for predicting no change", "least_change_taken_as_resolved": "4%"}, "mean coordination number": {"bar": "missed, with an error in a change of 13% (15% among films), against a bar of 10% and 69% for predicting no change", "least_change_taken_as_resolved": "17%"}}, "failed": {"Tauc gap, between like materials": "an error in a change of 29%, against a bar of 9% and 24% for predicting no change"}}, "atoms_in_the_cell": {"Ge": 30, "Se": 30, "Te": 40}, "density_g_per_cm3": 4.876, "youngs_modulus_gpa": 15.987, "mean_coordination": 2.62, "mean_bond_length_angstrom": 2.542, "formation_energy_ev_per_atom": -0.05, "static_dielectric_constant": 15.775, "refractive_index": 3.436, "tauc_gap_ev": 0.66, "bulk_modulus_gpa": 14.432, "shear_modulus_gpa": 6.077, "electronic_dielectric_constant": 10.449, "hse06_gap_between_levels_at_gamma_ev": 0.927, "failures": [], "structure_from_the_learned_potential": {"cubic_cell_side_angstrom": 14.803, "positions_angstrom": {"Ge": [[14.354, 8.113, 4.237], [2.786, 7.211, 10.338], [9.117, 11.163, 0.117], [7.744, 2.433, 12.429], [0.57, 10.389, 2.407], [2.609, 2.913, 12.892], [5.175, 11.879, 8.106], [12.203, 6.955, 7.324], [1.855, 12.598, 0.316], [13.883, 12.376, 10.107], [9.24, 6.188, 4.519], [8.584, 12.041, 4.712], [10.34, 4.29, 10.613], [2.475, 0.481, 6.134], [0.843, 6.693, 7.23], [4.471, 8.051, 13.568], [8.74, 0.271, 14.458], [9.063, 7.929, 10.068], [4.294, 12.928, 4.955], [7.879, 10.173, 7.616], [5.863, 9.42, 3.886], [0.327, 8.881, 9.986], [10.827, 14.143, 2.696], [5.674, 7.337, 0.902], [6.492, 10.355, 11.509], [5.102, 3.947, 10.217], [6.852, 4.52, 2.807], [10.805, 0.326, 6.21], [2.439, 5.932, 0.474], [8.997, 4.733, 8.436]], "Se": [[7.599, 13.115, 0.174], [13.481, 10.182, 10.984], [9.81, 9.887, 8.922], [2.585, 9.598, 10.168], [13.944, 5.156, 7.663], [14.664, 8.858, 7.657], [7.539, 6.627, 8.774], [8.554, 4.657, 12.212], [6.749, 6.049, 4.601], [10.854, 0.627, 0.715], [0.518, 6.72, 10.929], [10.462, 5.134, 6.574], [3.052, 6.362, 8.104], [4.815, 6.777, 11.545], [7.23, 2.085, 14.739], [1.308, 6.647, 4.899], [4.859, 0.077, 6.217], [7.368, 12.503, 7.279], [12.191, 7.534, 4.818], [6.106, 1.761, 10.887], [2.603, 3.522, 10.634], [3.689, 11.139, 6.432], [14.554, 8.208, 1.86], [9.362, 0.677, 12.195], [7.06, 5.426, 0.602], [7.048, 9.055, 1.741], [2.149, 7.886, 13.953], [0.131, 10.385, 4.727], [3.88, 4.218, 14.432], [4.872, 10.378, 13.264]], "Te": [[1.802, 2.96, 5.675], [12.714, 3.674, 12.067], [8.247, 8.698, 12.449], [11.086, 11.868, 13.22], [12.426, 9.745, 14.359], [0.065, 4.902, 0.933], [11.119, 7.305, 13.805], [2.015, 11.804, 12.685], [8.917, 0.118, 4.382], [8.282, 9.148, 5.264], [10.871, 7.015, 1.788], [11.578, 12.683, 6.822], [13.308, 14.632, 3.461], [10.887, 4.302, 1.26], [12.553, 1.92, 5.126], [14.141, 12.289, 1.104], [10.493, 11.581, 2.545], [5.708, 9.435, 9.024], [13.095, 1.563, 8.425], [7.601, 2.854, 7.18], [3.773, 6.793, 2.568], [11.333, 6.754, 10.442], [6.953, 12.88, 11.18], [5.503, 2.327, 3.329], [1.919, 13.657, 4.121], [1.577, 0.065, 8.607], [6.169, 12.171, 3.282], [12.65, 1.098, 11.115], [3.802, 0.612, 13.119], [2.925, 0.104, 0.867], [11.373, 12.983, 9.553], [4.459, 13.362, 10.083], [2.857, 2.998, 3.142], [3.038, 10.79, 1.797], [4.936, 3.4, 7.53], [10.216, 1.552, 8.389], [9.295, 3.585, 3.374], [0.119, 2.746, 13.983], [0.72, 12.28, 8.075], [0.244, 13.839, 11.98]]}}, "structure_relaxed_by_dft": {"cubic_cell_side_angstrom": 14.869, "positions_angstrom": {"Ge": [[14.509, 8.168, 4.291], [2.835, 7.234, 10.428], [9.103, 11.245, 0.11], [7.627, 2.474, 12.468], [0.612, 10.48, 2.459], [2.513, 2.948, 12.856], [5.265, 11.844, 8.179], [12.306, 7.057, 7.37], [1.846, 12.72, 0.339], [13.895, 12.413, 10.195], [9.315, 6.095, 4.444], [8.585, 12.107, 4.746], [10.282, 4.241, 10.714], [2.493, 0.568, 6.244], [0.888, 6.776, 7.297], [4.531, 8.169, 13.558], [8.675, 0.312, 14.507], [9.251, 7.806, 10.077], [4.373, 13.099, 5.082], [7.975, 10.099, 7.574], [5.875, 9.484, 3.904], [0.352, 8.92, 10.096], [10.75, 14.205, 2.744], [5.681, 7.433, 0.825], [6.716, 10.202, 11.446], [4.964, 4.038, 10.188], [6.724, 4.656, 2.736], [10.817, 0.282, 6.337], [2.432, 6.011, 0.334], [9.105, 4.605, 8.399]], "Se": [[7.577, 13.199, 0.143], [13.532, 10.201, 11.071], [9.92, 9.766, 8.872], [2.616, 9.623, 10.301], [14.065, 5.234, 7.693], [14.777, 8.942, 7.754], [7.66, 6.517, 8.844], [8.456, 4.689, 12.255], [6.805, 6.103, 4.609], [10.766, 0.635, 0.766], [0.557, 6.733, 11.002], [10.585, 5.143, 6.579], [3.102, 6.432, 8.184], [4.856, 6.739, 11.63], [7.108, 2.08, 14.785], [1.466, 6.805, 4.987], [4.903, 0.205, 6.316], [7.454, 12.464, 7.299], [12.371, 7.566, 4.876], [6.015, 1.878, 10.861], [2.444, 3.52, 10.593], [3.695, 11.294, 6.509], [14.704, 8.277, 1.898], [9.289, 0.75, 12.243], [7.086, 5.536, 0.531], [7.039, 9.144, 1.74], [2.202, 8.058, 14.005], [0.166, 10.458, 4.772], [3.816, 4.277, 14.358], [5.038, 10.454, 13.12]], "Te": [[1.763, 3.042, 5.797], [12.604, 3.62, 12.096], [8.479, 8.591, 12.471], [11.14, 11.978, 13.354], [12.541, 9.917, 14.551], [14.869, 5.13, 0.695], [11.325, 7.443, 13.867], [1.918, 11.787, 12.826], [8.895, 0.11, 4.517], [8.349, 9.173, 5.182], [11.076, 6.927, 1.729], [11.632, 12.682, 6.885], [13.208, 14.72, 3.571], [10.925, 4.215, 1.267], [12.42, 1.968, 5.173], [14.192, 12.38, 1.205], [10.462, 11.617, 2.604], [5.806, 9.346, 8.928], [13.191, 1.5, 8.527], [7.614, 2.73, 7.304], [3.785, 6.725, 2.468], [11.475, 6.576, 10.462], [7.286, 12.717, 11.105], [5.314, 2.477, 3.183], [2.04, 13.811, 4.183], [1.683, 0.071, 8.76], [6.176, 12.27, 3.353], [12.723, 1.024, 11.215], [3.767, 0.672, 13.126], [3.034, 0.112, 0.834], [11.354, 12.931, 9.601], [4.752, 13.319, 10.231], [2.647, 3.03, 3.199], [3.076, 10.971, 1.865], [4.978, 3.47, 7.511], [10.322, 1.537, 8.529], [9.13, 3.547, 3.24], [0.129, 2.784, 14.063], [0.737, 12.368, 8.231], [0.202, 13.866, 12.094]]}}, "run_times": ["melt and quench on a learned NEP in LAMMPS, and an anneal on PET-MAD-S 1.6, 6 runs (100 atoms): 1,222 to 1,265 s each on 4 vCPUs (AMD EPYC).", "r²SCAN+rVV10 relaxation in VASP, 6 runs (100 atoms): 948 to 2,536 s each on 16 vCPUs (AMD EPYC, Intel Xeon).", "r²SCAN response to a field in VASP, 4 runs (100 atoms): 1,369 to 3,561 s each on 16 vCPUs (AMD EPYC, Intel Xeon).", "r²SCAN+rVV10 force constants in VASP, 4 runs (100 atoms): 706 to 1,015 s each on 16 vCPUs (AMD EPYC, Intel Xeon).", "r²SCAN+rVV10 elastic constants in VASP, 6 runs (100 atoms): 1,085 to 1,505 s each on 16 vCPUs (AMD EPYC, Intel Xeon).", "HSE06 levels in VASP, 4 runs (100 atoms): 169 to 285 s each on 16 vCPUs (AMD EPYC, Intel Xeon).", "r²SCAN optical spectrum in VASP, 4 runs (100 atoms): 532 to 1,092 s each on 16 vCPUs (AMD EPYC, Intel Xeon)."]}